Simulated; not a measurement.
{"series": "elimination from an adsorbed fragment, as the face changes (reaction: SiH₃* + H* → SiH₂* + H₂(g); crystal: 4H-SiC; cover of the other sites: H)", "what_changes": "the face", "about": "These values are gathered from the members' own records, and the series may have further members that aren't given here. A pair of members is compared in the methods that have both. The methods disagree on it if two put it in opposite orders, each by more than any stated margin, and it's otherwise too close to tell if one is within that margin. Signs are counted likewise. A percentage is null where the mean size is within the margin. Agreement between methods doesn't show that they're right.", "quantities": [{"quantity": "the barrier from the lowest earlier minimum on the surface to the saddle, in eV", "methods_and_checks": [{"for": ["(000-1), at two neighbouring top atoms (C–SiH₃ and C–H)", "(0001), at two neighbouring top atoms (Si–SiH₃ and Si–H)"], "about": "Plane-wave PAW DFT on slabs in VASP 6.6.1, with no zero-point terms. A learned potential proposed the structures, r²SCAN+rVV10 converged them, and any other method is a single point on those. This sort of step hasn't been checked against measurements. Where 17 of our saddles' energies from the gas were set against experiments, mostly for small molecules on silicon and metals, r²SCAN+rVV10 was off by 0.38 eV on average (70% of their mean size), and too low in 16. On the same structures the error was 0.30 eV (55%) in rev-vdW-DF2, 0.28 eV (51%) in RPBE. These checks, and any counts of repeated searches, are from calculations in our DFT code, another code. On our DFT code's structures for 81 cases, VASP's barriers and energies differed from that code's by a mean 0.016 eV in r²SCAN+rVV10 (1.4% of their mean size), by 0.009 eV or less in HSE06-D3(BJ) and RPBE (under 1%), and by 0.031 eV in rev-vdW-DF2 (3%). In the 38 quickest of 64 cases that were repeated whole, r²SCAN+rVV10's values differed by a median 0.013 eV (1%). But three of those searches ended with another path or site, and had values up to fourfold, or 1.5 eV, apart. RPBE has no dispersion term, so can put a state that dispersion binds, as it does a large adsorbed molecule, far too high. The methods' agreement is therefore also counted without it. A value “on a cluster” is a hybrid's on the slab, corrected to the named method on a cluster that is cut from it, and so isn't independent of that hybrid's."}, {"for": ["(11-20), at two bonded surface atoms (Si–SiH₃ and C–H)"], "about": "Plane-wave PAW DFT on slabs in VASP 6.6.1, with no zero-point terms. A learned potential proposed the structures, r²SCAN+rVV10 converged them, and any other method is a single point on those. This sort of step hasn't been checked against measurements. Where 17 of our saddles' energies from the gas were set against experiments, mostly for small molecules on silicon and metals, r²SCAN+rVV10 was off by 0.38 eV on average (70% of their mean size), and too low in 16. On the same structures the error was 0.30 eV (55%) in rev-vdW-DF2, 0.28 eV (51%) in RPBE. These checks, and any counts of repeated searches, are from calculations in our DFT code, another code. On our DFT code's structures for 81 cases, VASP's barriers and energies differed from that code's by a mean 0.016 eV in r²SCAN+rVV10 (1.4% of their mean size), by 0.009 eV or less in HSE06-D3(BJ) and RPBE (under 1%), and by 0.031 eV in rev-vdW-DF2 (3%). In the 38 quickest of 64 cases that were repeated whole, r²SCAN+rVV10's values differed by a median 0.013 eV (1%). But three of those searches ended with another path or site, and had values up to fourfold, or 1.5 eV, apart. RPBE has no dispersion term, so can put a state that dispersion binds, as it does a large adsorbed molecule, far too high. The methods' agreement is therefore also counted without it."}], "members": [{"member": "(000-1), at two neighbouring top atoms (C–SiH₃ and C–H)", "r²SCAN+rVV10": 3.74, "CCSD(T) on a cluster": 4.01, "HSE06-D3(BJ)": 3.75, "rev-vdW-DF2": 3.57, "RPBE": 3.53, "ωB97M-V on a cluster": 3.96}, {"member": "(0001), at two neighbouring top atoms (Si–SiH₃ and Si–H)", "r²SCAN+rVV10": 3.08, "CCSD(T) on a cluster": 3.37, "HSE06-D3(BJ)": 3.02, "rev-vdW-DF2": 2.91, "RPBE": 2.93, "ωB97M-V on a cluster": 3.32}, {"member": "(11-20), at two bonded surface atoms (Si–SiH₃ and C–H)", "note": "Its own record lists a doubt.", "r²SCAN+rVV10": 3.65, "HSE06-D3(BJ)": 3.78, "rev-vdW-DF2": 3.55, "RPBE": 3.57}], "agreement": {"margin": 0.03, "all methods but CCSD(T) on a cluster and RPBE and ωB97M-V on a cluster": {"on_each_member's_sign": {"agree": 3, "disagree": 0}, "on_each_pair's_order": {"agree": 2, "disagree": 0, "too_close_to_tell": 1}}, "all methods": {"on_each_member's_sign": {"agree": 3, "disagree": 0}, "on_each_pair's_order": {"agree": 2, "disagree": 1}}, "HSE06-D3(BJ) against r²SCAN+rVV10": {"on_each_member's_sign": {"agree": 3, "disagree": 0}, "on_each_pair's_order": {"agree": 2, "disagree": 0, "too_close_to_tell": 1}, "mean_difference": 0.0267, "mean_absolute_difference_as_percent_of_the_mean_size": 1.9, "mean_absolute_difference_in_changes_between_members_as_percent_of_their_mean_size": 28.8}, "rev-vdW-DF2 against r²SCAN+rVV10": {"on_each_member's_sign": {"agree": 3, "disagree": 0}, "on_each_pair's_order": {"agree": 2, "disagree": 0, "too_close_to_tell": 1}, "mean_difference": -0.147, "mean_absolute_difference_as_percent_of_the_mean_size": 4.2, "mean_absolute_difference_in_changes_between_members_as_percent_of_their_mean_size": 10.6}, "RPBE against r²SCAN+rVV10": {"on_each_member's_sign": {"agree": 3, "disagree": 0}, "on_each_pair's_order": {"agree": 2, "disagree": 1}, "mean_difference": -0.147, "mean_absolute_difference_as_percent_of_the_mean_size": 4.2, "mean_absolute_difference_in_changes_between_members_as_percent_of_their_mean_size": 19.7}, "CCSD(T) on a cluster against r²SCAN+rVV10": {"on_each_member's_sign": {"agree": 2, "disagree": 0}, "on_each_pair's_order": {"agree": 1, "disagree": 0}, "mean_difference": 0.28, "mean_absolute_difference_as_percent_of_the_mean_size": 8.2, "mean_absolute_difference_in_changes_between_members_as_percent_of_their_mean_size": 3.0}, "ωB97M-V on a cluster against r²SCAN+rVV10": {"on_each_member's_sign": {"agree": 2, "disagree": 0}, "on_each_pair's_order": {"agree": 1, "disagree": 0}, "mean_difference": 0.23, "mean_absolute_difference_as_percent_of_the_mean_size": 6.7, "mean_absolute_difference_in_changes_between_members_as_percent_of_their_mean_size": 3.0}}}, {"quantity": "the largest rise on the whole way from the reactants to the products, any desorption included, in eV", "methods_and_checks": [{"for": ["(000-1), at two neighbouring top atoms (C–SiH₃ and C–H)", "(0001), at two neighbouring top atoms (Si–SiH₃ and Si–H)"], "about": "Plane-wave PAW DFT on slabs in VASP 6.6.1, with no zero-point terms. A learned potential proposed the structures, r²SCAN+rVV10 converged them, and any other method is a single point on those. This sort of step hasn't been checked against measurements. Where 17 of our saddles' energies from the gas were set against experiments, mostly for small molecules on silicon and metals, r²SCAN+rVV10 was off by 0.38 eV on average (70% of their mean size), and too low in 16. On the same structures the error was 0.30 eV (55%) in rev-vdW-DF2, 0.28 eV (51%) in RPBE. These checks, and any counts of repeated searches, are from calculations in our DFT code, another code. On our DFT code's structures for 81 cases, VASP's barriers and energies differed from that code's by a mean 0.016 eV in r²SCAN+rVV10 (1.4% of their mean size), by 0.009 eV or less in HSE06-D3(BJ) and RPBE (under 1%), and by 0.031 eV in rev-vdW-DF2 (3%). In the 38 quickest of 64 cases that were repeated whole, r²SCAN+rVV10's values differed by a median 0.013 eV (1%). But three of those searches ended with another path or site, and had values up to fourfold, or 1.5 eV, apart. RPBE has no dispersion term, so can put a state that dispersion binds, as it does a large adsorbed molecule, far too high. The methods' agreement is therefore also counted without it. A value “on a cluster” is a hybrid's on the slab, corrected to the named method on a cluster that is cut from it, and so isn't independent of that hybrid's."}, {"for": ["(11-20), at two bonded surface atoms (Si–SiH₃ and C–H)"], "about": "Plane-wave PAW DFT on slabs in VASP 6.6.1, with no zero-point terms. A learned potential proposed the structures, r²SCAN+rVV10 converged them, and any other method is a single point on those. This sort of step hasn't been checked against measurements. Where 17 of our saddles' energies from the gas were set against experiments, mostly for small molecules on silicon and metals, r²SCAN+rVV10 was off by 0.38 eV on average (70% of their mean size), and too low in 16. On the same structures the error was 0.30 eV (55%) in rev-vdW-DF2, 0.28 eV (51%) in RPBE. These checks, and any counts of repeated searches, are from calculations in our DFT code, another code. On our DFT code's structures for 81 cases, VASP's barriers and energies differed from that code's by a mean 0.016 eV in r²SCAN+rVV10 (1.4% of their mean size), by 0.009 eV or less in HSE06-D3(BJ) and RPBE (under 1%), and by 0.031 eV in rev-vdW-DF2 (3%). In the 38 quickest of 64 cases that were repeated whole, r²SCAN+rVV10's values differed by a median 0.013 eV (1%). But three of those searches ended with another path or site, and had values up to fourfold, or 1.5 eV, apart. RPBE has no dispersion term, so can put a state that dispersion binds, as it does a large adsorbed molecule, far too high. The methods' agreement is therefore also counted without it."}], "members": [{"member": "(000-1), at two neighbouring top atoms (C–SiH₃ and C–H)", "r²SCAN+rVV10": 3.74, "CCSD(T) on a cluster": 4.01, "HSE06-D3(BJ)": 3.75, "rev-vdW-DF2": 3.57, "RPBE": 3.53, "ωB97M-V on a cluster": 3.96}, {"member": "(0001), at two neighbouring top atoms (Si–SiH₃ and Si–H)", "r²SCAN+rVV10": 3.08, "CCSD(T) on a cluster": 3.37, "HSE06-D3(BJ)": 3.02, "rev-vdW-DF2": 2.91, "RPBE": 2.93, "ωB97M-V on a cluster": 3.32}, {"member": "(11-20), at two bonded surface atoms (Si–SiH₃ and C–H)", "note": "Its own record lists a doubt.", "r²SCAN+rVV10": 3.65, "HSE06-D3(BJ)": 3.78, "rev-vdW-DF2": 3.55, "RPBE": 3.57}], "agreement": {"margin": 0.03, "all methods but CCSD(T) on a cluster and RPBE and ωB97M-V on a cluster": {"on_each_member's_sign": {"agree": 3, "disagree": 0}, "on_each_pair's_order": {"agree": 2, "disagree": 0, "too_close_to_tell": 1}}, "all methods": {"on_each_member's_sign": {"agree": 3, "disagree": 0}, "on_each_pair's_order": {"agree": 2, "disagree": 1}}, "HSE06-D3(BJ) against r²SCAN+rVV10": {"on_each_member's_sign": {"agree": 3, "disagree": 0}, "on_each_pair's_order": {"agree": 2, "disagree": 0, "too_close_to_tell": 1}, "mean_difference": 0.0267, "mean_absolute_difference_as_percent_of_the_mean_size": 1.9, "mean_absolute_difference_in_changes_between_members_as_percent_of_their_mean_size": 28.8}, "rev-vdW-DF2 against r²SCAN+rVV10": {"on_each_member's_sign": {"agree": 3, "disagree": 0}, "on_each_pair's_order": {"agree": 2, "disagree": 0, "too_close_to_tell": 1}, "mean_difference": -0.147, "mean_absolute_difference_as_percent_of_the_mean_size": 4.2, "mean_absolute_difference_in_changes_between_members_as_percent_of_their_mean_size": 10.6}, "RPBE against r²SCAN+rVV10": {"on_each_member's_sign": {"agree": 3, "disagree": 0}, "on_each_pair's_order": {"agree": 2, "disagree": 1}, "mean_difference": -0.147, "mean_absolute_difference_as_percent_of_the_mean_size": 4.2, "mean_absolute_difference_in_changes_between_members_as_percent_of_their_mean_size": 19.7}, "CCSD(T) on a cluster against r²SCAN+rVV10": {"on_each_member's_sign": {"agree": 2, "disagree": 0}, "on_each_pair's_order": {"agree": 1, "disagree": 0}, "mean_difference": 0.28, "mean_absolute_difference_as_percent_of_the_mean_size": 8.2, "mean_absolute_difference_in_changes_between_members_as_percent_of_their_mean_size": 3.0}, "ωB97M-V on a cluster against r²SCAN+rVV10": {"on_each_member's_sign": {"agree": 2, "disagree": 0}, "on_each_pair's_order": {"agree": 1, "disagree": 0}, "mean_difference": 0.23, "mean_absolute_difference_as_percent_of_the_mean_size": 6.7, "mean_absolute_difference_in_changes_between_members_as_percent_of_their_mean_size": 3.0}}}, {"quantity": "the reaction energy, in eV", "methods_and_checks": [{"for": ["(000-1), at two neighbouring top atoms (C–SiH₃ and C–H)", "(0001), at two neighbouring top atoms (Si–SiH₃ and Si–H)"], "about": "Plane-wave PAW DFT on slabs in VASP 6.6.1, with no zero-point terms. A learned potential proposed the structures, r²SCAN+rVV10 converged them, and any other method is a single point on those. This sort of step hasn't been checked against measurements. Where 17 of our saddles' energies from the gas were set against experiments, mostly for small molecules on silicon and metals, r²SCAN+rVV10 was off by 0.38 eV on average (70% of their mean size), and too low in 16. On the same structures the error was 0.30 eV (55%) in rev-vdW-DF2, 0.28 eV (51%) in RPBE. These checks, and any counts of repeated searches, are from calculations in our DFT code, another code. On our DFT code's structures for 81 cases, VASP's barriers and energies differed from that code's by a mean 0.016 eV in r²SCAN+rVV10 (1.4% of their mean size), by 0.009 eV or less in HSE06-D3(BJ) and RPBE (under 1%), and by 0.031 eV in rev-vdW-DF2 (3%). In the 38 quickest of 64 cases that were repeated whole, r²SCAN+rVV10's values differed by a median 0.013 eV (1%). But three of those searches ended with another path or site, and had values up to fourfold, or 1.5 eV, apart. RPBE has no dispersion term, so can put a state that dispersion binds, as it does a large adsorbed molecule, far too high. The methods' agreement is therefore also counted without it. A value “on a cluster” is a hybrid's on the slab, corrected to the named method on a cluster that is cut from it, and so isn't independent of that hybrid's."}, {"for": ["(11-20), at two bonded surface atoms (Si–SiH₃ and C–H)"], "about": "Plane-wave PAW DFT on slabs in VASP 6.6.1, with no zero-point terms. A learned potential proposed the structures, r²SCAN+rVV10 converged them, and any other method is a single point on those. This sort of step hasn't been checked against measurements. Where 17 of our saddles' energies from the gas were set against experiments, mostly for small molecules on silicon and metals, r²SCAN+rVV10 was off by 0.38 eV on average (70% of their mean size), and too low in 16. On the same structures the error was 0.30 eV (55%) in rev-vdW-DF2, 0.28 eV (51%) in RPBE. These checks, and any counts of repeated searches, are from calculations in our DFT code, another code. On our DFT code's structures for 81 cases, VASP's barriers and energies differed from that code's by a mean 0.016 eV in r²SCAN+rVV10 (1.4% of their mean size), by 0.009 eV or less in HSE06-D3(BJ) and RPBE (under 1%), and by 0.031 eV in rev-vdW-DF2 (3%). In the 38 quickest of 64 cases that were repeated whole, r²SCAN+rVV10's values differed by a median 0.013 eV (1%). But three of those searches ended with another path or site, and had values up to fourfold, or 1.5 eV, apart. RPBE has no dispersion term, so can put a state that dispersion binds, as it does a large adsorbed molecule, far too high. The methods' agreement is therefore also counted without it."}], "members": [{"member": "(000-1), at two neighbouring top atoms (C–SiH₃ and C–H)", "r²SCAN+rVV10": 2.01, "CCSD(T) on a cluster": 2.07, "HSE06-D3(BJ)": 2.04, "rev-vdW-DF2": 1.84, "RPBE": 1.62, "ωB97M-V on a cluster": 2.05}, {"member": "(0001), at two neighbouring top atoms (Si–SiH₃ and Si–H)", "r²SCAN+rVV10": 1.53, "CCSD(T) on a cluster": 1.62, "HSE06-D3(BJ)": 1.53, "rev-vdW-DF2": 1.35, "RPBE": 1.16, "ωB97M-V on a cluster": 1.65}, {"member": "(11-20), at two bonded surface atoms (Si–SiH₃ and C–H)", "note": "Its own record lists a doubt.", "r²SCAN+rVV10": 2.2, "HSE06-D3(BJ)": 2.26, "rev-vdW-DF2": 2.08, "RPBE": 1.94}], "agreement": {"margin": 0.03, "all methods but CCSD(T) on a cluster and RPBE and ωB97M-V on a cluster": {"on_each_member's_sign": {"agree": 3, "disagree": 0}, "on_each_pair's_order": {"agree": 3, "disagree": 0}}, "all methods": {"on_each_member's_sign": {"agree": 3, "disagree": 0}, "on_each_pair's_order": {"agree": 3, "disagree": 0}}, "HSE06-D3(BJ) against r²SCAN+rVV10": {"on_each_member's_sign": {"agree": 3, "disagree": 0}, "on_each_pair's_order": {"agree": 3, "disagree": 0}, "mean_difference": 0.03, "mean_absolute_difference_as_percent_of_the_mean_size": 1.6, "mean_absolute_difference_in_changes_between_members_as_percent_of_their_mean_size": 9.0}, "rev-vdW-DF2 against r²SCAN+rVV10": {"on_each_member's_sign": {"agree": 3, "disagree": 0}, "on_each_pair's_order": {"agree": 3, "disagree": 0}, "mean_difference": -0.157, "mean_absolute_difference_as_percent_of_the_mean_size": 8.2, "mean_absolute_difference_in_changes_between_members_as_percent_of_their_mean_size": 9.0}, "RPBE against r²SCAN+rVV10": {"on_each_member's_sign": {"agree": 3, "disagree": 0}, "on_each_pair's_order": {"agree": 3, "disagree": 0}, "mean_difference": -0.34, "mean_absolute_difference_as_percent_of_the_mean_size": 17.8, "mean_absolute_difference_in_changes_between_members_as_percent_of_their_mean_size": 19.4}, "CCSD(T) on a cluster against r²SCAN+rVV10": {"on_each_member's_sign": {"agree": 2, "disagree": 0}, "on_each_pair's_order": {"agree": 1, "disagree": 0}, "mean_difference": 0.075, "mean_absolute_difference_as_percent_of_the_mean_size": 4.2, "mean_absolute_difference_in_changes_between_members_as_percent_of_their_mean_size": 6.3}, "ωB97M-V on a cluster against r²SCAN+rVV10": {"on_each_member's_sign": {"agree": 2, "disagree": 0}, "on_each_pair's_order": {"agree": 1, "disagree": 0}, "mean_difference": 0.08, "mean_absolute_difference_as_percent_of_the_mean_size": 4.5, "mean_absolute_difference_in_changes_between_members_as_percent_of_their_mean_size": 16.7}}}]}